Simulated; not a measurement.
{"formula": "Mg2TiIr5B2", "space_group": "P4/mbm", "property": "relaxed structure and formation energy", "method": {"name": "r²SCAN", "program": "our DFT code", "known_error": "On alloys and other crystals with few anions or none in our tests, it missed measured formation enthalpies by 0.05 eV per atom and volumes by 1.5% on average. Its competing phases and elements may have used one too. Put on one zero, their energies agreed within 0.13 meV per atom in nine of ten, but about one magnetic run in fifty ended in another state."}, "notes": ["A learned potential took the relaxation's first steps, and DFT finished it. No distortion of lower symmetry was looked for, except any that an order of spins or orbitals brings, so the crystal may be unstable against one.", "The values with spin–orbit coupling rest on a further run, with no atom moved. All the others leave it out. In our tests on six compounds, our DFT code and VASP differed by 0.01 eV per atom on average in the coupling's effect on the formation energy.", "The hull is built from a list of measured and predicted phases of these elements, in the same method. Most of those were relaxed by a learned potential and then loosely by DFT, which in a few left the potential's cell as it was.", "In our tests the cohesive energies of 22 transition metals missed by 0.4 eV per atom on average, and a compound carries its elements' errors in proportion.", "The states at the Fermi level are averaged over about 0.1 eV.", "A label such as Ir1 counts that element's sites, in the structure's order.", "Our list of phases has no other structure of this formula, so none was compared."], "values": {"formation_energy_eV_per_atom": -0.656, "energy_above_hull_meV_per_atom": 8, "cohesive_energy_eV_per_atom": 6.27, "band_gap_eV": 0.0, "states_at_fermi_level_per_eV_per_atom": 0.21, "unenhanced_sommerfeld_coefficient_mJ_per_K2_per_mol_of_atoms": 0.49, "density_g_per_cm3": 13.59, "volume_Å3_per_atom": 13.18, "magnetic_order": "none", "formation_energy_with_spin_orbit_eV_per_atom": -0.639, "band_gap_with_spin_orbit_eV": 0.0, "states_at_fermi_level_with_spin_orbit_per_eV_per_atom": 0.19, "dimensions_of_bonding": 3, "is_polar": false, "nearest_neighbours_Å": {"Ir–B": 2.17, "Ti–Ir": 2.61, "Mg–B": 2.66}, "neighbours": {"Mg": "3 B (1 at 2.66 and 2 at 2.89 Å), 10 Ir (2 at 2.79, 4 at 2.83 and 4 at 2.95 Å) and 2 Mg at 2.95 Å", "Ti": "8 Ir at 2.61 Å and 2 Ti at 2.95 Å", "Ir1": "4 B at 2.22 Å, 6 Ir (4 at 2.77 and 2 at 2.95 Å) and 4 Mg at 2.79 Å", "Ir2": "2 B at 2.17 Å (86° apart), 2 Ti at 2.61 Å, 6 Ir at 2.77 to 3.05 Å and 4 Mg (2 at 2.83 and 2 at 2.95 Å)", "B": "6 Ir (4 at 2.17 and 2 at 2.22 Å) and 3 Mg (1 at 2.66 and 2 at 2.89 Å)"}, "shortest_distances_of_other_pairs_Å": {"Mg–Ti": 3.48}, "lowest_mixture_of_other_formulas": [{"formula": "Ti4Ir12B", "space_group": "P4/mmm", "share_of_atoms": 0.335, "formation_energy_eV_per_atom": -0.791, "structure_is_from": "our own calculations"}, {"formula": "Mg2Ir2B", "space_group": "Immm", "share_of_atoms": 0.31, "formation_energy_eV_per_atom": -0.568, "structure_is_by_analogy": true}, {"formula": "Mg6Ir11B6", "space_group": "Pmmm", "share_of_atoms": 0.291, "formation_energy_eV_per_atom": -0.522, "structure_is_by_analogy": true}, {"formula": "TiB2", "space_group": "P6/mmm", "share_of_atoms": 0.063, "formation_energy_eV_per_atom": -1.115, "structure_is_from": "the Materials Project"}], "energy_above_that_mixture_meV_per_atom": 8}, "structure": {"cell": {"a": 9.458, "c": 2.947}, "sites": [["Mg", "4g", 0.1771, 0.6771, 0], ["Ti", "2a", 0, 0, 0], ["Ir", "2c", 0, 0.5, 0.5], ["Ir", "8j", 0.071, 0.2164, 0.5], ["B", "4g", 0.3763, 0.8763, 0]], "relaxed_in": "r²SCAN", "before_relaxation": {"source": "a calculated one from the Materials Project", "space_group": "P4/mbm", "cell": {"a": 9.537, "c": 2.957}, "sites": [["Mg", "4g", 0.1762, 0.6762, 0], ["Ti", "2a", 0, 0, 0], ["Ir", "2c", 0, 0.5, 0.5], ["Ir", "8j", 0.072, 0.2157, 0.5], ["B", "4g", 0.3762, 0.8762, 0]]}}, "notes_on_the_results": {"notes": ["The formation energy is relative to hcp Mg, ω-Ti (lower in r²SCAN than its usual form), fcc Ir and α-rhombohedral B.", "The relaxed crystal is itself among the listed phases, one from the Materials Project, and the Materials Project or the COD lists a sample in its space group.", "No lower state came from starting with parallel or opposed spins.", "Its electrons could fill whole bands, but these overlap the next by at least 1.68 eV."]}, "run_times": {"relaxation_and_ground_state": ["Our DFT code, r²SCAN single point, 7 runs (20 atoms): from 11 s (126 k-points, light settings) to 34 s (126 k-points, spin-polarised, light settings) on 4 vCPUs, summing to 2.4 min.", "Our DFT code, r²SCAN single point, 5 runs: from 10 s (20 atoms, 324 k-points) to 33 s (40 atoms, 64 k-points, spin-polarised, light settings) on 16 vCPUs (AMD EPYC), summing to 98 s.", "Our DFT code, r²SCAN relaxation (20 atoms, 144 k-points, 5 steps): 14 s on 16 vCPUs (AMD EPYC).", "Our DFT code, r²SCAN single point with band energies (20 atoms, 162 k-points, bands at 114 k-points): 16 s on 16 vCPUs (AMD EPYC).", "Our DFT code, r²SCAN single point with density of states (20 atoms, 90 k-points, 720-point k-mesh for the density of states): 12 s on 16 vCPUs (AMD EPYC).", "Our DFT code, r²SCAN+SOC single point with density of states (20 atoms, 90 k-points, 720-point k-mesh for the density of states): 51 s on 16 vCPUs (AMD EPYC).", "Together these used 61 vCPU-minutes."]}}